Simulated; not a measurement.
{"material": "amorphous SiO₂/largely crystalline HfO₂ with an oxide layer of 75% Gd and 25% Th", "family": "dipole layers between amorphous silica and largely crystalline hafnia", "design": {"dopant": "Gd", "codopant": "Th", "share": 25}, "added_cations_1e14_per_cm2": {"Gd": 5.44, "Th": 1.81}, "method": "Learned potentials made this structure. NEP89 quenched the two films, and PET-MAD relaxed them, and then, with every mass set to 25 u, melted the middle of the stack at 5000 K, held it at 3200 K for 4.5 ps, cooled it to 1400 K in 9 ps and then to 100 K, and relaxed it. r²SCAN in VASP at 420 eV (PAW, Γ point, dipole correction) then relaxed it for up to 12 steps, towards 0.12 eV/Å. Atoms tagged 0 stayed where the potentials put them, and those tagged 2 moved as one body. A threshold shift is the vacuum step of a blank, which is the same stack with a layer of HfO₂, less this stack's. The learned potential is poor for open 4f shells, so it melted Y in place of Gd, and only the DFT relaxation tells the two apart. There Gd is trivalent, with its 4f electrons held in the core, so their levels are left out of the gap. Our DFT code has no PAW file of Eu, Gd or Yb with 4f in the core, so VASP calculated these cells. The undoped ones are our DFT code's.", "check_against_measurements": "This method missed its check: for six elements, differences between mean shifts were 0.32 V off, where 0.25 was allowed and predicting no change gives 0.44. That supports a large change's direction, and not its size. The other quantities are unchecked. Measured with Gd alone, in other stacks: about −0.35 V from a cap of unknown dose, though +0.11 V without the gate's silicon overlayer (Caraveo-Frescas et al., Applied Physics Letters, 2012). No measured shift was compared for Th.", "limits": "There is no silicon channel, gate metal or fixed charge, and the layer was put at the interface by hand. The potentials have no explicit long-range electrostatics. PET-MAD's energies favour large dipoles more than r²SCAN's do, so it probably exaggerates differences between layers. The slab's free faces can set its gap. The melt's height is fixed by an assumed volume for each oxide, which the added thickness mostly repeats.", "note": "This is one small glass. Its step scatters from glass to glass by 0.6 to 1.2 V, depending on the layer, so only the mean of many is a prediction. A state's shares are of its weight inside VASP's PAW spheres, and another division would give other shares.", "zero_of_the_shifts": "The blank only adds HfO₂ to HfO₂, which should shift nothing, yet its vacuum step lies 0.26 ± 0.05 V from that of the stack with no layer, for an unknown cause. So the zero of these shifts is unsure by about that much, and those from the blank were mostly more negative than the measured ones.", "threshold_shift_of_all_cells_V": {"mean": -0.355, "standard_error": 0.073, "cells": 128, "mean_from_the_stack_with_no_layer": -0.09}, "r2SCAN": {"vacuum_step_hafnia_less_silica_eV": -1.791, "slab_gap_eV": 3.756, "highest_filled_state_shares": {"O": 0.91, "Si": 0.0, "Hf": 0.05, "Gd": 0.01, "Th": 0.01}, "lowest_empty_state_shares": {"O": 0.15, "Si": 0.0, "Hf": 0.85, "Gd": 0.0, "Th": 0.0}, "threshold_shift_V": 0.173, "largest_force_left_eV_per_angstrom": 0.195, "dopants": {"Gd": {"effective_coordination_number": 5.19, "oxygen_bond_angstrom": 2.286, "share_of_its_oxygens_on_Si": 0.38, "share_of_its_oxygens_on_Hf": 0.5}, "Th": {"effective_coordination_number": 3.97, "oxygen_bond_angstrom": 2.239, "share_of_its_oxygens_on_Si": 0.56, "share_of_its_oxygens_on_Hf": 0.11}}, "Si_O_Si_bridges": 43, "oxygens_on_one_Si": 10, "O_O_bonds": 0}, "structure_from_the_learned_potentials": {"cell_angstrom": [10.5, 10.5, 29.0], "elements": "O O O O Si O Si O O O O O Si O O Si Si Si O Si Si O O O Si O Si O O Si O O O Si O O O O O Si Si O O Si O O O O O Si Si O O O O O O Si Si O Si O O O Si Si O O Si O O Si O O Hf Hf O O O O O O O O O Hf Hf O Hf O Hf Hf Hf Hf O O Hf O Hf O O O O O O O O Hf Hf O Hf Hf Hf O O O Hf O O O O O O Hf O Hf O O O O O O Hf Hf O O O Hf O O O O Hf Hf O O Gd O Gd O O O O Th O Gd O O O Gd O Th O Gd Gd", "tags": "101100001101111010111001000011101101111100010001011101000000111001010010112112121122211212111222212212111212222211222221211211111212212111122212111111111111111111111", "positions_angstrom": [[3.977, 7.293, 10.625], [8.443, 6.073, 7.613], [7.217, 4.124, 14.833], [5.274, 0.318, 11.759], [9.724, 2.888, 8.094], [2.887, 0.908, 7.799], [4.263, 3.494, 6.766], [10.034, 6.24, 5.603], [0.58, 9.393, 9.973], [0.573, 1.24, 11.5], [4.219, 4.968, 6.1], [9.907, 6.222, 10.154], [3.536, 1.799, 8.992], [5.012, 5.437, 12.487], [1.365, 6.378, 11.856], [7.697, 0.242, 5.624], [1.558, 2.533, 11.449], [8.454, 5.959, 5.98], [6.753, 2.131, 10.675], [0.834, 5.47, 10.625], [0.819, 6.64, 13.338], [3.634, 6.554, 7.961], [2.22, 6.694, 5.797], [8.583, 3.324, 12.096], [1.938, 1.7, 6.712], [7.77, 4.581, 5.389], [6.352, 8.117, 5.884], [4.83, 7.526, 5.739], [4.894, 5.238, 9.969], [6.023, 0.678, 10.373], [7.784, 4.528, 9.842], [3.028, 2.708, 6.01], [8.899, 8.726, 8.704], [8.903, 5.447, 9.075], [8.655, 2.882, 6.907], [9.059, 2.208, 9.451], [6.786, 9.806, 13.655], [1.086, 5.402, 14.381], [2.682, 2.182, 10.305], [8.144, 3.054, 10.578], [7.491, 9.409, 8.267], [9.236, 10.458, 5.18], [0.541, 7.594, 7.698], [0.522, 10.08, 11.481], [6.641, 9.567, 5.152], [3.904, 3.24, 8.359], [10.012, 4.357, 8.729], [6.9, 10.014, 9.673], [6.643, 8.289, 7.466], [3.584, 6.148, 9.505], [5.282, 6.386, 11.197], [1.705, 7.882, 14.051], [7.672, 0.173, 7.258], [1.935, 9.589, 12.112], [0.144, 10.117, 7.465], [0.609, 8.67, 5.297], [5.844, 3.1, 6.596], [0.024, 8.908, 8.546], [0.727, 7.261, 6.097], [7.322, 1.73, 5.072], [2.326, 9.464, 13.69], [0.717, 3.906, 11.128], [2.089, 5.525, 9.612], [1.306, 0.767, 5.54], [0.179, 10.134, 5.835], [5.372, 0.008, 13.397], [0.671, 2.4, 7.513], [9.702, 6.675, 13.312], [3.73, 6.478, 6.364], [7.495, 7.1, 5.338], [4.846, 0.974, 9.333], [7.357, 3.101, 5.978], [7.75, 3.769, 18.076], [0.049, 5.328, 20.106], [7.395, 7.078, 23.5], [1.002, 3.404, 19.792], [2.686, 6.706, 18.993], [8.543, 1.829, 23.928], [7.685, 6.802, 17.865], [8.869, 3.58, 22.115], [4.606, 0.044, 18.368], [2.806, 3.845, 19.134], [3.293, 5.325, 23.926], [0.895, 3.576, 21.922], [0.856, 8.828, 23.881], [0.594, 0.056, 19.819], [0.997, 7.257, 19.824], [8.544, 8.827, 23.928], [6.474, 3.658, 19.763], [6.144, 3.581, 21.915], [3.655, 8.62, 18.432], [3.692, 1.962, 18.527], [4.003, 5.27, 18.091], [7.396, 3.579, 23.502], [3.299, 8.832, 23.924], [6.103, 8.83, 23.869], [4.735, 8.831, 22.395], [10.113, 1.876, 20.316], [9.987, 8.829, 22.406], [3.298, 1.829, 23.924], [7.374, 1.596, 19.405], [3.614, 3.579, 22.107], [10.101, 8.772, 20.288], [0.005, 2.631, 14.726], [8.231, 1.424, 16.326], [3.619, 7.079, 22.115], [4.204, 3.817, 14.498], [4.734, 1.831, 22.395], [7.398, 0.077, 23.501], [0.854, 1.83, 23.883], [9.986, 1.83, 22.407], [2.148, 3.577, 23.505], [6.072, 0.034, 19.817], [9.18, 5.385, 16.263], [8.868, 7.082, 22.11], [6.098, 5.33, 23.872], [2.148, 7.079, 23.506], [6.145, 7.077, 21.913], [0.897, 7.082, 21.921], [10.452, 7.1, 18.076], [3.618, 0.081, 22.108], [3.436, 2.233, 16.607], [2.526, 5.142, 16.705], [2.153, 0.078, 23.507], [5.186, 3.352, 18.238], [6.447, 7.089, 19.664], [5.361, 5.152, 16.577], [1.941, 1.494, 19.382], [4.959, 1.852, 20.31], [0.851, 5.333, 23.873], [9.45, 9.17, 15.681], [8.541, 5.331, 23.925], [4.732, 5.328, 22.397], [9.124, 5.3, 18.323], [6.102, 1.832, 23.868], [4.97, 8.76, 20.313], [7.702, 5.399, 19.969], [8.854, 1.982, 18.06], [5.126, 5.292, 20.099], [8.871, 0.079, 22.115], [0.897, 0.078, 21.926], [6.146, 0.078, 21.915], [7.129, 5.838, 15.958], [9.982, 5.332, 22.401], [5.064, 7.163, 18.215], [7.102, 7.13, 14.609], [5.637, 2.948, 15.918], [7.303, 9.026, 19.259], [2.144, 3.45, 15.157], [5.377, 1.533, 14.023], [1.406, 10.483, 14.531], [2.473, 2.833, 12.761], [6.637, 7.201, 11.339], [9.678, 0.487, 14.603], [9.732, 9.709, 12.405], [7.91, 8.056, 12.893], [2.749, 8.438, 16.762], [10.33, 3.494, 18.163], [2.027, 9.12, 19.564], [9.286, 4.334, 14.045], [3.952, 9.711, 13.799], [4.767, 3.303, 12.569], [9.92, 0.188, 18.21], [1.406, 6.888, 16.245], [8.91, 8.744, 17.689]]}, "structure_after_r2SCAN": {"cell_angstrom": [10.5, 10.5, 29.0], "elements": "O O O O Si O Si O O O O O Si O O Si Si Si O Si Si O O O Si O Si O O Si O O O Si O O O O O Si Si O O Si O O O O O Si Si O O O O O O Si Si O Si O O O Si Si O O Si O O Si O O Hf Hf O O O O O O O O O Hf Hf O Hf O Hf Hf Hf Hf O O Hf O Hf O O O O O O O O Hf Hf O Hf Hf Hf O O O Hf O O O O O O Hf O Hf O O O O O O Hf Hf O O O Hf O O O O Hf Hf O O Gd O Gd O O O O Th O Gd O O O Gd O Th O Gd Gd", "tags": "101100001101111010111001000011101101111100010001011101000000111001010010112112121122211212111222212212111212222211222221211211111212212111122212111111111111111111111", "positions_angstrom": [[3.96, 7.198, 10.628], [8.443, 6.073, 7.613], [7.183, 3.925, 14.713], [5.21, 0.256, 11.688], [9.724, 2.888, 8.094], [2.887, 0.908, 7.799], [4.263, 3.494, 6.766], [10.034, 6.24, 5.603], [0.614, 9.332, 9.961], [0.612, 1.152, 11.427], [4.219, 4.968, 6.1], [9.877, 6.176, 10.162], [3.574, 1.785, 8.97], [5.046, 5.355, 12.47], [1.406, 6.231, 11.775], [7.697, 0.242, 5.624], [1.583, 2.448, 11.409], [8.454, 5.959, 5.98], [6.756, 2.064, 10.66], [0.815, 5.367, 10.534], [0.855, 6.482, 13.25], [3.634, 6.554, 7.961], [2.22, 6.694, 5.797], [8.602, 3.269, 12.017], [1.938, 1.7, 6.712], [7.77, 4.581, 5.389], [6.352, 8.117, 5.884], [4.83, 7.526, 5.739], [4.853, 5.14, 9.942], [6.011, 0.627, 10.338], [7.751, 4.465, 9.781], [3.028, 2.708, 6.01], [8.901, 8.732, 8.703], [8.871, 5.43, 9.067], [8.655, 2.882, 6.907], [9.064, 2.169, 9.423], [6.785, 9.654, 13.49], [1.11, 5.225, 14.278], [2.775, 2.121, 10.326], [8.128, 3.001, 10.522], [7.491, 9.409, 8.267], [9.236, 10.458, 5.18], [0.541, 7.594, 7.698], [0.567, 10.001, 11.457], [6.641, 9.567, 5.152], [3.904, 3.24, 8.359], [10.012, 4.357, 8.729], [6.902, 9.959, 9.687], [6.643, 8.289, 7.466], [3.558, 6.079, 9.481], [5.271, 6.278, 11.157], [1.742, 7.718, 13.957], [7.672, 0.173, 7.258], [1.974, 9.499, 12.079], [0.144, 10.117, 7.465], [0.609, 8.67, 5.297], [5.844, 3.1, 6.596], [0.024, 8.908, 8.546], [0.727, 7.261, 6.097], [7.322, 1.73, 5.072], [2.354, 9.297, 13.65], [0.735, 3.797, 11.041], [2.062, 5.444, 9.512], [1.306, 0.767, 5.54], [0.179, 10.134, 5.835], [5.362, -0.141, 13.306], [0.671, 2.4, 7.513], [9.742, 6.53, 13.24], [3.73, 6.478, 6.364], [7.495, 7.1, 5.338], [4.901, 0.962, 9.246], [7.357, 3.101, 5.978], [7.694, 3.466, 17.965], [-0.017, 5.041, 19.97], [7.349, 6.784, 23.34], [0.942, 3.116, 19.642], [2.621, 6.445, 18.848], [8.497, 1.534, 23.768], [7.602, 6.511, 17.761], [8.823, 3.285, 21.955], [4.538, -0.234, 18.249], [2.743, 3.564, 19.021], [3.247, 5.03, 23.766], [0.849, 3.281, 21.762], [0.81, 8.533, 23.721], [0.549, -0.226, 19.67], [0.938, 6.979, 19.683], [8.498, 8.532, 23.768], [6.414, 3.376, 19.632], [6.098, 3.286, 21.756], [3.609, 8.351, 18.302], [3.635, 1.687, 18.412], [3.951, 4.995, 17.982], [7.349, 3.284, 23.342], [3.253, 8.537, 23.765], [6.056, 8.535, 23.71], [4.689, 8.536, 22.235], [10.049, 1.585, 20.164], [9.94, 8.534, 22.246], [3.252, 1.534, 23.764], [7.301, 1.303, 19.285], [3.568, 3.284, 21.947], [10.053, 8.495, 20.141], [-0.053, 2.423, 14.652], [8.13, 1.138, 16.259], [3.573, 6.784, 21.955], [4.232, 3.624, 14.485], [4.688, 1.536, 22.235], [7.352, -0.217, 23.342], [0.808, 1.535, 23.723], [9.94, 1.535, 22.247], [2.102, 3.282, 23.345], [5.999, -0.25, 19.678], [9.106, 5.155, 16.175], [8.821, 6.787, 21.95], [6.052, 5.035, 23.712], [2.102, 6.784, 23.346], [6.099, 6.782, 21.754], [0.851, 6.787, 21.761], [10.375, 6.812, 17.968], [3.572, -0.213, 21.948], [3.4, 1.954, 16.514], [2.483, 4.88, 16.618], [2.107, -0.216, 23.347], [5.12, 3.079, 18.15], [6.377, 6.81, 19.528], [5.356, 4.896, 16.528], [1.864, 1.221, 19.216], [4.889, 1.55, 20.179], [0.804, 5.038, 23.714], [9.488, 8.88, 15.551], [8.494, 5.037, 23.765], [4.686, 5.034, 22.237], [9.05, 5.011, 18.207], [6.056, 1.537, 23.709], [4.899, 8.483, 20.177], [7.631, 5.113, 19.837], [8.796, 1.695, 17.977], [5.064, 5.011, 19.978], [8.825, -0.216, 21.956], [0.851, -0.217, 21.766], [6.1, -0.217, 21.755], [7.067, 5.618, 15.833], [9.936, 5.037, 22.241], [4.994, 6.892, 18.105], [7.1, 6.975, 14.546], [5.708, 2.66, 15.875], [7.222, 8.737, 19.148], [2.143, 3.185, 15.079], [5.385, 1.357, 13.966], [1.44, 10.308, 14.513], [2.455, 2.73, 12.743], [6.656, 7.056, 11.219], [9.706, 0.278, 14.562], [9.781, 9.62, 12.379], [7.938, 7.887, 12.794], [2.747, 8.198, 16.622], [10.26, 3.211, 18.034], [1.952, 8.836, 19.393], [9.293, 4.185, 13.958], [3.984, 9.53, 13.738], [4.78, 3.206, 12.544], [9.896, -0.078, 18.058], [1.354, 6.658, 16.149], [8.836, 8.454, 17.542]]}, "run_times": ["melt and quench of 2 cells with the learned potential PET-MAD, 64 runs (165 atoms): 2,091 to 6,829 s each on 4 vCPUs (AMD EPYC, Intel Xeon).", "r²SCAN relaxation in VASP, 128 runs (165 atoms): 1,042 to 4,880 s each on 16 vCPUs (AMD EPYC, Intel Xeon).", "HSE06 single point in VASP, 4 runs (165 atoms): 1,781 to 2,546 s each on 16 vCPUs (AMD EPYC)."]}